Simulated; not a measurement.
{"formula": "ReAl6", "space_group": "Cmcm", "property": "Bader charges", "method": {"name": "r²SCAN, with Bader's analysis of the density", "program": "our DFT code", "known_error": "In our tests on over 100 crystals, our DFT code's and VASP's mean charges of an element differed by 0.01 e in the median, and by about 0.3 e at most, in perchlorates, where our DFT code's match a calculation with all the electrons."}, "notes": ["Sites are numbered by element in the order of the structure's list, and are given only where an element's atoms differ by 0.05 e or more.", "A Bader charge is not an oxidation state: in a salt it's usually smaller, and in an alloy it also counts how the atoms share the space.", "Our own script averages the atoms' charges, and gives any maximum of the density on a bond between two like atoms of a non-metal or metalloid to those atoms.", "Electrons between the atoms, as in an electride, count as an atom's unless the density has a maximum there.", "The values leave out spin–orbit coupling."], "values": {"mean_charges_e": {"Re": -6.18, "Al": 1.03}, "charges_of_unlike_sites_e": {"Al1": 1.2, "Al2": 0.55, "Al3": 1.34}, "mean_basin_volumes_Å3": {"Re": 43.5, "Al": 11.5}}, "structure": {"cell": {"a": 7.592, "b": 6.573, "c": 8.99}, "sites": [["Re", "4c", 0, 0.0425, 0.25], ["Al", "8e", 0.1754, 0, 0], ["Al", "8f", 0, 0.3675, 0.1004], ["Al", "8g", 0.1808, 0.7078, 0.25]], "relaxed_in": "r²SCAN", "starting_structure": "a calculated one from the Materials Project"}, "ground_state": {"method": "r²SCAN", "program": "our DFT code", "energy_above_hull_meV_per_atom": 15, "magnetic_order": "none"}, "run_times": {"this_property": ["Our DFT code, r²SCAN single point with Bader charges (14 atoms, 400 k-points): 25 s on 16 vCPUs (AMD EPYC)."]}}